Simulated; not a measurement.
{"formula": "NbZnAl", "space_group": "Imma", "property": "Bader charges", "method": {"name": "r²SCAN, with Bader's analysis of the density", "program": "our DFT code", "known_error": "In our tests on over 100 crystals, our DFT code's and VASP's mean charges of an element differed by 0.01 e in the median, and by about 0.3 e at most, in perchlorates, where our DFT code's match a calculation with all the electrons."}, "notes": ["A Bader charge is not an oxidation state: in a salt it's usually smaller, and in an alloy it also counts how the atoms share the space.", "Our own script averages the atoms' charges, and gives any maximum of the density on a bond between two like atoms of a non-metal or metalloid to those atoms.", "Electrons between the atoms, as in an electride, count as an atom's unless the density has a maximum there."], "structure": {"cell": {"a": 4.983, "b": 5.131, "c": 7.115}, "sites": [["Nb", "4e", 0, 0.25, 0.6286], ["Zn", "4c", 0.25, 0.25, 0.25], ["Al", "4a", 0, 0, 0]], "relaxed_in": "r²SCAN", "starting_structure": "a calculated one from the Alexandria database"}, "values": {"mean_charges_e": {"Nb": 0.48, "Zn": -1.11, "Al": 0.63}, "mean_basin_volumes_Å3": {"Nb": 17.5, "Zn": 16.8, "Al": 11.2}}, "ground_state": {"method": "r²SCAN", "program": "our DFT code", "energy_above_hull_meV_per_atom": 0, "magnetic_order": "none"}, "run_times": {"this_property": ["Our DFT code, r²SCAN single point with Bader charges (6 atoms, 10×10×10 k-mesh): 24 s on 4 vCPUs (AMD EPYC)."]}}